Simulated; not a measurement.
{"material": "amorphous Si₉₅Zr₅ oxynitride with 23% N", "nominal_atomic_percent": {"N": 14.77, "O": 49.44, "Si": 34.0, "Zr": 1.79}, "how_its_cells_were_made": "The learned potential PET-MAD-S 1.6 cooled 6 melts of about 97 atoms (starting temperature 3900 to 4500 K) at 85 to 99 K/ps, with its pressure corrected to DFT's, to 45% of their starting temperature, and then to 300 K in a few ps. VASP, in r²SCAN+rVV10 without spin, then relaxed each glass's atoms and volume at 0 K. Springs kept the hot anions from pairing. So fast a quench leaves more disorder than a real glass has, and the composition may really crystallise or unmix.", "cell": "Number 3 of 6. One cell's values scatter about the glass's.", "atoms_in_the_cell": {"N": 14, "O": 49, "Si": 34, "Zr": 1}, "structure": {"method": "A learned potential's quench, last relaxed in r²SCAN+rVV10 by our DFT code.", "cubic_cell_side_angstrom": 10.724, "positions_angstrom": {"N": [[0.2, 6.51, 2.03], [8.55, 9.16, 5.49], [1.17, 0.46, 2.08], [2.83, 5.1, 7.06], [4.33, 6.18, 5.08], [6.64, 4.72, 6.14], [4.64, 2.87, 6.83], [10.33, 2.49, 3.39], [2.21, 9.75, 4.82], [8.99, 4.72, 2.19], [7.04, 6.71, 4.79], [2.32, 1.96, 6.94], [9.08, 0.65, 1.75], [4.79, 7.16, 7.65]], "O": [[3.92, 8.85, 9.42], [4.2, 3.79, 1.31], [8.06, 9.5, 10.59], [1.84, 6.22, 4.12], [2.65, 3.92, 4.99], [4.81, 8.87, 5.4], [1.37, 4.05, 2.97], [4.37, 0.58, 5.59], [1.79, 8.84, 1.15], [4.18, 10.24, 3.17], [10.65, 10.43, 10.55], [10.54, 10.41, 4.17], [6.36, 9.3, 8.43], [6.52, 4.58, 1.02], [0.84, 7.11, 10.29], [9.18, 7.25, 3.68], [7.1, 3.06, 8.23], [9.94, 8.69, 1.39], [8.96, 4.55, 4.87], [8.9, 6.67, 6.72], [6.0, 7.32, 10.09], [8.19, 0.85, 4.44], [7.12, 8.87, 3.02], [5.15, 4.72, 8.54], [2.16, 9.71, 7.59], [5.63, 4.48, 3.51], [10.19, 0.8, 6.47], [0.39, 3.17, 5.8], [8.92, 9.11, 8.15], [5.03, 6.46, 1.97], [7.63, 0.76, 9.11], [0.39, 2.4, 8.57], [7.82, 2.77, 2.76], [5.51, 2.27, 10.18], [3.19, 6.06, 9.6], [0.26, 2.4, 0.53], [2.43, 5.76, 1.29], [2.33, 0.03, 10.1], [1.02, 4.54, 9.99], [5.38, 9.6, 0.93], [1.89, 1.58, 4.25], [6.35, 0.82, 2.42], [8.11, 6.92, 1.24], [2.75, 2.65, 10.14], [8.06, 2.83, 0.02], [4.19, 0.45, 8.27], [0.18, 8.42, 6.51], [2.62, 7.54, 6.18], [4.03, 1.18, 1.24]], "Si": [[5.31, 8.16, 8.94], [0.57, 2.0, 6.96], [7.86, 3.8, 1.31], [4.13, 2.5, 0.31], [5.93, 3.82, 7.41], [3.92, 10.04, 4.72], [5.01, 0.07, 1.9], [0.54, 7.8, 1.01], [9.29, 8.29, 6.77], [1.68, 8.9, 6.26], [9.34, 10.02, 0.72], [7.04, 2.2, 9.6], [4.31, 7.53, 6.09], [1.39, 10.34, 0.62], [1.12, 3.02, 4.26], [7.85, 1.06, 2.87], [1.49, 5.61, 2.63], [7.74, 9.86, 9.02], [3.05, 3.47, 6.58], [9.24, 6.44, 2.27], [3.93, 1.32, 6.94], [3.95, 5.75, 8.23], [1.86, 5.84, 10.47], [9.36, 10.71, 5.22], [7.88, 8.12, 4.21], [1.12, 2.93, 9.96], [2.75, 5.63, 5.34], [10.59, 1.6, 1.91], [1.33, 0.12, 3.79], [5.82, 5.49, 4.78], [9.13, 3.68, 3.51], [5.23, 4.87, 1.96], [8.05, 5.66, 5.74], [3.12, 10.1, 8.86]], "Zr": [[6.33, 7.84, 1.27]]}}, "density": {"method": "The volume that VASP's r²SCAN+rVV10 gave after the learned potential's quench.", "known_error": "It was 4% from the measured density (root mean square) in 45 oxide glasses and dense films.", "g_per_cm3": 2.73}, "thermal_conductivity": {"method": "Calculated by the harmonic theory of Allen and Feldman, in r²SCAN+rVV10 without spin, by our plane-wave PAW DFT code. That relaxed the cell's atoms again at its volume, to 0.003 eV/Å, and found its force constants by perturbation theory, at 500 eV and Γ. They were interpolated to 4×4×4 wavevectors, with the long-ranged forces of the Born charges. A mode's diffusivity sums its couplings to the others by the heat flux, and we gave that sum's delta function a Gaussian's standard deviation of 1.7 meV, which is four spacings of the lower half of the modes. The modes have Bose–Einstein statistics, and the structure is frozen at every temperature. Anharmonicity, the long free paths of sound waves, any electrons' heat and a film's interfaces are left out.", "known_error": "It usually reads low, and it failed its check on films. For about 55 bulk oxide glasses at room temperature, it gave a median 0.8 of the measured value, and 0.65 to 1.1 for eight in ten. About a quarter of those were measured as diffusivities, which we multiplied by our own heat capacities. For 19 oxide and nitride films the median was 0.8 too, but that range was 0.5 to 1.6, and it predicted the changes between one laboratory's films no better than assuming none. In–Zn and In–Ga–Zn oxides read 0.45 to 0.75, and no oxide of Hf or Zr could be checked. Other temperatures are nearly unchecked, and the cold values can be much lower still, as Si₃N₄'s was at 100 K.", "at_300_k_w_per_m_k": 1.07, "along_x_y_and_z_at_300_k_w_per_m_k": [0.92, 1.21, 1.06], "by_temperature_w_per_m_k": {"100 K": 0.467, "150 K": 0.69, "200 K": 0.852, "250 K": 0.973, "300 K": 1.07, "400 K": 1.19, "500 K": 1.27, "600 K": 1.32}}, "dielectric_response": {"method": "Perturbation theory in r²SCAN+rVV10 by our DFT code, on a shifted 2×2×2 mesh, with the ions' part from the harmonic modes at Γ. One soft mode can dominate that part in a cell.", "known_error": "These weren't themselves checked against measurements. In 356 oxide cells both constants were a median 2% above those of a method in VASP, whose static constant erred by about 25% against measured oxides. That one was 1.6 to 1.8 times too high for five of nine films with much La or Zr, and only 0.4 to 0.6 of the four highest measured constants, those of Nb₂O₅, SrTa₂O₆, LaLuO₃ and a bismuth borate.", "electronic_dielectric_constant": 2.71, "static_dielectric_constant": 5.64, "mean_born_charges_e": {"N": -2.06, "O": -1.78, "Si": 3.27, "Zr": 4.56}}, "run_times": ["r²SCAN+rVV10 relaxation, perturbation theory with a field and Allen–Feldman sums in our DFT code (98 atoms): 381 s on 16 vCPUs (AMD EPYC)."]}